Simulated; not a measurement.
{"formula": "Y5Pd4Cu", "space_group": "P4/mmm", "property": "orbital make-up of the electronic states", "method": {"name": "r²SCAN, with Löwdin's projections of the states", "program": "our DFT code", "known_error": "In our tests on 61 crystals, our DFT code and VASP agreed within 0.05 eV on a centre and 1 point on a share nine times in ten, but another choice of orbitals often changes a share by 10 to 60% of itself, and typically moves a centre by 0.1 eV, or by 0.3 for an early metal's d and 0.7 for a metal's p."}, "notes": ["Our DFT code projects the states on free atoms' orbitals, made orthogonal by Löwdin's method, and our own script averages over energy, so counts and shares are approximate.", "A shell's centre is the mean energy of the middle 80% of its filled states, over all its element's atoms, and its marks are the means around their 10% and 90% points. Its count includes its share of the bonds, so a formally empty shell has one too.", "Energies are from the Fermi level, and states are counted down to −12 eV, or −17 for Y 4d. A shell may have gaps between its marks, so its centre is a mean and needn't be a level. Weight in a distant band can pull a mark far out, and the centre too.", "Densities of states are of both spins, and are converged to about 5%, except beside narrow peaks and in dips. Those at the Fermi level are averaged over about 0.1 eV, so beside a steep edge they take in its tail.", "The rest of the states lies in shells that aren't named, such as most elements' outer s, or in no orbital, as between the atoms. Most metals' empty p shells aren't projected on, so their neighbours' counts and shares take in part of that weight.", "The d shell of Y is wide enough to take in part of the neighbours' states, so its weight in the filled states and at the Fermi level can be too high."], "values": {"filled_shells": {"Y 4d": {"electrons_per_atom": 2.0, "centre_eV": -2.35, "lower_mark_eV": -4.2, "upper_mark_eV": -0.3}, "Pd 4d": {"electrons_per_atom": 9.3, "centre_eV": -3.43, "lower_mark_eV": -4.2, "upper_mark_eV": -2.5}, "Cu 3d": {"electrons_per_atom": 9.7, "centre_eV": -3.17, "lower_mark_eV": -3.6, "upper_mark_eV": -2.7}}, "states_at_the_fermi_level_per_eV_per_atom": 0.61, "mean_states_per_eV_per_atom_in_ranges_from_the_fermi_level": {"−1.5 to 0 eV": 0.48, "−0.3 to 0 eV": 0.58, "0 to 0.3 eV": 0.66, "0 to 1.5 eV": 0.93}, "shares_at_the_fermi_level_percent": {"Y 4d": 59, "Pd 4d": 12, "Cu 3d": 2, "the rest": 27}, "states_at_the_fermi_level_per_eV_per_atom_of_its_element": {"Y 4d": 0.72, "Pd 4d": 0.19, "Cu 3d": 0.11}}, "structure": {"cell": {"a": 3.493, "c": 17.443}, "sites": [["Y", "1a", 0, 0, 0], ["Y", "2g", 0, 0, 0.2009], ["Y", "2g", 0, 0, 0.4016], ["Pd", "2h", 0.5, 0.5, 0.1006], ["Pd", "2h", 0.5, 0.5, 0.3009], ["Cu", "1d", 0.5, 0.5, 0.5]], "relaxed_in": "r²SCAN", "starting_structure": "a calculated one from the Alexandria database"}, "ground_state": {"method": "r²SCAN", "program": "our DFT code", "energy_above_hull_meV_per_atom": 36, "magnetic_order": "none"}, "notes_on_the_results": {"notes": ["Within 1.5 eV of the Fermi level the density of states, per eV and atom and averaged over about 0.1 eV, is highest (1.54) at +1.30 eV. It stays above half of that from +0.58 to +1.48 eV. Within 1.5 eV of the Fermi level it is lowest (0.39) at −1.25 eV."]}, "run_times": {"this_property": ["Our DFT code, r²SCAN single point with density of states (10 atoms, 300 k-points, 1,444-point k-mesh for the density of states): 21 s on 16 vCPUs (AMD EPYC)."]}}